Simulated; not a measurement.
{"property": "migration barrier of a dopant or an impurity", "host": "Ni", "host_structure": "fcc", "guest": "Re", "defect": "Re on a site of Ni, paired with a vacancy of Ni", "definition": "The highest point of the lowest path that was found on which the guest can travel without end in at least one direction, counted from the defect's lowest form (a form is a relaxed local minimum). As for diffusion in equilibrium, the path needn't pass through that form, though a guest that starts there has to get out of it first. Only paths on which the vacancy stays within 3.5 Å of the guest's site count, so the path has any way that the vacancy needs round the guest as well as their exchange. It leaves out the energy to form the vacancy.", "method": "Plane-wave PAW DFT in our DFT code, on the host's r²SCAN lattice, with the supercell fixed and all atoms free. Forms were relaxed from many starts and joined by climbing-image elastic bands, in r²SCAN at 420 eV, in 108 sites with 2×2×2 k-points. In all it took 13 relaxations and 7 bands in r²SCAN. r²SCAN's barrier is from single points on the deciding structures, at 520 eV with 5×5×5 k-points. The moments were free, from one start in which none was reversed. There is no zero-point, thermal, spin–orbit or added dispersion term.", "known_errors": "r²SCAN missed 10 measured activation energies of solutes in Cu and Al by 0.23 eV on average (at worst 0.56 too low). No other host was checked. The search can miss a lower form or path. A second one, with other random starts and twice the effort, moved 3 of 97 barriers by over 0.1 eV. VASP, on the same structures, came within 0.02 eV of 18 r²SCAN barriers of closed-shell defects in hosts with a gap, on average, and 0.11 at worst.", "migration_barrier_eV": {"r2SCAN": 1.75}, "r2SCAN_barrier_is_for_travel": "in all three dimensions", "highest_hop_in_which_the_guest_moves": {"top_over_the_lowest_form_eV": {"r2SCAN": 1.75}, "top_over_its_own_lower_end_in_r2SCAN_as_relaxed_eV": 1.49}, "diffusion_by_thermal_vacancies": {"about": "The activation energy is the formation energy, less the binding (positive if they attract), plus the migration barrier, all in r²SCAN.", "r2SCAN_vacancy_formation_eV": 1.52, "r2SCAN_binding_of_the_lowest_pair_eV": 0.11, "r2SCAN_activation_energy_eV": 3.16}, "directions": {"about": "These are r²SCAN's as relaxed, and those by extent count from form A. Directions and planes are in the conventional cell, and stand for their equivalents, which together may span more dimensions than one path does. All but the lowest had a lighter search, and so are upper bounds.", "r2SCAN_barriers_by_extent_of_travel_eV": {"in all three dimensions": 1.57}}, "path": {"about": "Structures and energies here are r²SCAN's as relaxed, before the final single points, and energies count from form A. A letter stands for all of a form's copies by symmetry, and a hop may be taken either way. Up to five of the lowest forms are listed, with those on the path. Other atoms than those named may lie well off their sites.", "forms": {"A": {"r2SCAN_energy_eV": 0.0, "is": "Re on a site of Ni, with a site of Ni empty 3.5 Å from its own. Nearest to the guest are 12 Ni at 2.47 to 2.49 Å."}, "B": {"r2SCAN_energy_eV": 0.09, "is": "Re on a site of Ni, with a site of Ni empty 2.5 Å from its own. Nearest to the guest are 11 Ni at 2.44 to 2.51 Å."}}, "hops": [{"hop": 1, "between": ["B", "A"], "largest_moves": "Ni by 2.4 Å", "r2SCAN_energies_along_it_eV": [0.09, 0.34, 0.88, 1.14, 0.89, 0.25, 0.0]}, {"hop": 2, "between": ["B", "B"], "largest_moves": "Re by 2.3 Å", "r2SCAN_energies_along_it_eV": [0.09, 0.38, 1.09, 1.57, 1.15, 0.36, 0.09], "is_the_highest": true}], "a_sequence_of_hops_that_repeats": [1, 2, 1], "at_the_highest_saddle": "Nearest to the guest are 4 Ni at 2.32 Å and 4 Ni at 2.66 to 2.67 Å."}, "r2SCAN_as_relaxed_by_sites_in_the_supercell_eV": {"108": 1.57}, "structures": {"about": "The cells are the host's r²SCAN ones. The atoms are those within 4.5 Å of the guest, in Å from it, as r²SCAN relaxed them. The saddle needn't lie beside the lowest form.", "space_group": "Fm-3m (225)", "conventional_cell_ang": [[3.478, 0.0, 0.0], [0.0, 3.478, 0.0], [0.0, 0.0, 3.478]], "supercell_ang": [[0.0, -10.433, 0.0], [-10.433, 0.0, 0.0], [0.0, 0.0, -10.433]], "lowest_form": ["Re 0.00 0.00 0.00", "Ni -1.76 0.00 1.73", "Ni -1.76 -1.73 0.00", "Ni -1.76 1.73 0.00", "Ni -1.76 0.00 -1.73", "Ni 0.01 -1.75 1.75", "Ni 0.01 1.75 1.75", "Ni 0.01 -1.75 -1.75", "Ni 0.01 1.75 -1.75", "Ni 1.77 0.00 1.75", "Ni 1.77 1.75 0.00", "Ni 1.77 0.00 -1.75", "Ni 1.77 -1.75 0.00", "Ni 0.02 0.00 3.49", "Ni 0.02 -3.49 0.00", "Ni 0.02 0.00 -3.49", "Ni 0.02 3.49 0.00", "Ni 3.53 0.00 0.00", "Ni -3.46 1.72 1.72", "Ni -3.46 -1.72 1.72", "Ni -3.46 -1.72 -1.72", "Ni -3.46 1.72 -1.72", "Ni -1.73 -3.48 1.74", "Ni -1.73 -1.74 3.48", "Ni -1.73 -3.48 -1.74", "Ni -1.73 3.48 1.74", "Ni -1.73 1.74 3.48", "Ni -1.73 -1.74 -3.48", "Ni -1.73 3.48 -1.74", "Ni -1.73 1.74 -3.48", "Ni 1.76 1.74 3.48", "Ni 1.76 -3.48 1.74", "Ni 1.76 -1.74 3.48", "Ni 1.76 3.48 1.74", "Ni 1.76 -3.48 -1.74", "Ni 1.76 1.74 -3.48", "Ni 1.76 -1.74 -3.48", "Ni 1.76 3.48 -1.74", "Ni 3.51 1.74 1.74", "Ni 3.51 -1.74 1.74", "Ni 3.51 1.74 -1.74", "Ni 3.51 -1.74 -1.74"], "highest_saddle": ["Re 0.00 0.00 0.00", "Ni -0.91 -0.91 1.93", "Ni 0.91 0.91 1.93", "Ni 0.91 0.91 -1.93", "Ni -0.91 -0.91 -1.93", "Ni 0.83 2.53 0.00", "Ni 2.53 0.83 0.00", "Ni -2.53 -0.83 0.00", "Ni -0.83 -2.53 0.00", "Ni -0.86 2.57 1.72", "Ni 2.57 -0.86 1.72", "Ni -2.57 0.86 1.72", "Ni 0.86 -2.57 1.72", "Ni -0.86 2.57 -1.73", "Ni 2.57 -0.86 -1.73", "Ni -2.57 0.86 -1.73", "Ni 0.86 -2.57 -1.73", "Ni -2.58 2.58 0.00", "Ni 2.58 -2.58 0.00", "Ni -0.89 0.89 3.53", "Ni 0.89 -0.89 3.53", "Ni -0.89 0.89 -3.53", "Ni 0.89 -0.89 -3.53", "Ni 2.61 2.61 1.75", "Ni 2.61 2.61 -1.75", "Ni -2.61 -2.61 1.75", "Ni -2.61 -2.61 -1.75", "Ni -0.87 4.33 0.00", "Ni 4.33 -0.87 0.00", "Ni -4.33 0.87 0.00", "Ni 0.87 -4.33 0.00", "Ni 0.88 2.66 3.52", "Ni 2.66 0.88 3.52", "Ni -2.66 -0.88 3.52", "Ni -0.88 -2.66 3.52", "Ni 0.88 2.66 -3.52", "Ni 2.66 0.88 -3.52", "Ni -2.66 -0.88 -3.52", "Ni -0.88 -2.66 -3.52"]}, "warnings_in_any_run_including_those_set_aside": {"cutoff_below_recommended": "The cutoff of 420 eV is below the recommended 500 eV.", "neb_electronic_states": "The barrier may be based on energies from two different electronic states."}, "run_times": ["a stretch of the search, which is many r²SCAN relaxations and elastic bands, in our DFT code (107 atoms): 6,100 s on 32 vCPUs (AMD EPYC).", "r²SCAN single point, at the higher cutoff and on the finer mesh, in our DFT code, 3 runs (107 atoms): 182 to 199 s each on 16 vCPUs (AMD EPYC).", "r²SCAN single point, at the higher cutoff and on the finer mesh, in our DFT code, 6 runs (107 atoms): 669 to 1,527 s each on 32 vCPUs (AMD EPYC, Intel Xeon).", "r²SCAN relaxation and single point of a cell without the pair, in our DFT code, 3 runs (107 to 108 atoms): 285 to 460 s each on 16 vCPUs (AMD EPYC).", "r²SCAN relaxation and single point of a cell without the pair, in our DFT code, 6 runs (107 to 108 atoms): 828 to 1,675 s each on 32 vCPUs (AMD EPYC, Intel Xeon)."]}